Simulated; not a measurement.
{"film": "amorphous In–Ga–Zn oxide (In:Ga:Zn = 2:1:1)", "defect": "an oxygen vacancy", "method": "Plane-wave PAW DFT in VASP 6.6.1, with the potentials In_d, Ga_d_GW, Zn, O and H, at 450 eV, in a periodic amorphous cell of about 72 metal atoms, made self-consistent at the one k-point (¼, ¼, ¼). Each run begins with a rough one in PBEsol, which in a charged cell gives a BRMIX warning, as it starts from neutral atoms. Every run is a single point at a structure that r²SCAN relaxed in our DFT code, in a cell that a learned potential had quenched. A defect's structure is a minimum from a search about one site. It needn't be the lowest there, nor its charge the stable one. The cell has one defect for about 100 O, and a uniform background cancels any charge. Its O are matched to the perfect film's by the least movement, which also names any vacant site, and a distance from the defect is from the nearest of that site and its H. The O K edge is the absorption of X-rays by one O's 1s electron, in the dipole approximation, as the mean of three polarisations. The cell is made self-consistent, without spin, with a whole 1s electron or half of one taken from that O and from the cell, in the meta-GGA r²SCAN or LAK. With that density held, the empty levels are found at four special k-points. A line's energy is its level, plus the cost in total energy of the whole hole in the same functional, plus one constant for each method, which puts crystalline ZnO's highest peak at 537.6 eV, the median of seven published spectra, which span 1.1 eV. Lines are Gaussians, 1 eV wide at half height, and there are no vibrations or excitations of a second electron. Everything is for 528 to 548 eV. The edge is where the cross-section first reaches 0.25 Mb, the mean energy is weighted by it, and a peak is a maximum that stands out by 3% of the highest. An initial-state shift is the depth of r²SCAN's 1s level with no hole, less the mean in the perfect cell. For that, the levels of the half of the atoms that lie furthest from the defect are aligned with the perfect cell's. The O is the hydroxyl's, or at a vacancy the one within 4 Å whose level the vacancy changes most, up or down. It's compared with the O at the same site of the perfect film. A film's spectrum would be the mean over all its O. In, Ga and Zn count as bonded to O within 2.65, 2.35 and 2.5 Å, and to H within 2.45, 2.2 and 2.25, and H to O within 1.3.", "film's_making": "The film is modelled by 8 cubic, periodic and stoichiometric cells of 171 atoms, with no surface and no hydrogen of their own. A learned potential cooled each from a melt, at 10 K/ps from 1,900 to 700 K, at no pressure. r²SCAN relaxed the cells to zero pressure, though a cube keeps a shear stress of about 1 GPa, and aged them: it put a vacancy (neutral, and +2) or a proton at each O, or a hydride beside each metal atom, relaxed, undid that and relaxed again, and kept any form that was over 0.04 eV lower with no O–O or metal–metal bond. A wider search can still find lower ones. A sputtered or ALD film isn't made so, and its structure may differ.", "known_errors": "At three sites in r²SCAN with a whole hole, a 3×3×3 mesh in place of the four k-points changed the cross-section by 1% on average, and moved the edge and peaks by at most 0.1 eV, though a faint peak can come or go. No larger cell was tried, and no second code has repeated a spectrum.", "lab_check": "Six measured peaks of crystalline β-Ga₂O₃, In₂O₃ and Mg(OH)₂ were compared with our nearest ones. On the scale that we had fixed beforehand, from the highest peaks of ZnO and MgO, r²SCAN's with a whole hole were 1.0 eV off on average, or 30% of the peaks' spacing, which misses our bar of 15%. That matched different peaks of MgO, so after seeing the spectra we set the scale here on ZnO alone. On it the miss is 0.5 eV (15%) with a whole hole in either functional, which is no fresh test. Half a hole does as well on the oxides, but gives no separate first peak in the hydroxide. The heights weren't checked, and we found no measured spectrum of a film like these or of a defect.", "series": "O K edges: oxygen vacancies in amorphous In–Ga–Zn oxide (In:Ga:Zn = 2:1:1)", "cell": {"name": "cell 2, site 152", "atoms_with_no_defect": "In36 Ga18 Zn18 O99", "side_Å": 13.01, "film's_density_g/cm³": 6.1}, "charge": "0", "metals_about_the_vacant_site_in_the_perfect_film": "InGa2", "atoms_within_4_Å_of_the_defect_or_described_below,_by_their_numbers_in_this_cell,_xyz_in_Å": "the vacant site: 0.00 0.00 0.00; Ga 49: 0.43 1.08 -1.06; Ga 43: -0.85 -1.19 -0.65; In 16: -1.01 1.20 1.44; O 158: 2.19 1.06 -0.42; O 131: -0.70 -2.42 0.84; O 128: -0.40 2.66 -0.38; O 114: 0.62 -2.01 -1.75; O 124: -2.67 0.49 0.41; O 140: 0.17 1.00 -2.87; Zn 69: 0.06 -1.83 2.64; O 134: -0.82 -0.14 3.11; In 30: 3.12 -0.50 0.69; O 79: 0.52 2.30 2.33; O 89: -2.11 -1.93 -1.78; O 145: 2.36 0.05 2.60; O 153: 2.55 -2.50 0.67; In 3: 1.11 -0.77 -3.47; In 25: 0.82 -3.70 -0.15", "O": "atom 124", "is": "the most changed O within 4 Å", "neighbours_(and_how_many_O_each_metal_has)": "Zn at 1.99 Å (4 O), In at 2.08 Å (5 O), In at 2.08 Å (5 O)", "from_the_defect_Å": 2.75, "in_the_perfect_film": "Zn at 1.98 Å (4 O), In at 2.06 Å (5 O), In at 2.09 Å (6 O)", "moved_from_there_Å": 0.06, "initial-state_shift_in_r²SCAN_eV": 0.2, "of_which_the_change_from_the_perfect_film_eV": 0.24, "absorption_in_the_perfect_film": {"cross-section_in_Mb_at_every_0.5_eV_from_528_eV": {"r²SCAN, whole hole": "0.00 0.00 0.00 0.00 0.02 0.06 0.14 0.29 0.52 0.74 0.82 0.80 0.83 0.86 0.87 0.81 0.65 0.62 0.73 0.78 0.73 0.62 0.50 0.46 0.43 0.39 0.36 0.34 0.35 0.37 0.37 0.35 0.31 0.28 0.28 0.29 0.29 0.30 0.33 0.38 0.41", "r²SCAN, half a hole": "0.00 0.00 0.00 0.01 0.04 0.09 0.17 0.30 0.49 0.71 0.86 0.90 0.88 0.88 0.96 0.90 0.80 0.85 0.93 0.94 0.91 0.79 0.68 0.61 0.57 0.52 0.45 0.42 0.44 0.45 0.45 0.40 0.34 0.32 0.33 0.32 0.32 0.34 0.37 0.38 0.41", "LAK, whole hole": "0.00 0.00 0.00 0.00 0.02 0.07 0.15 0.30 0.54 0.75 0.84 0.84 0.87 0.86 0.84 0.76 0.61 0.59 0.71 0.75 0.69 0.58 0.46 0.43 0.40 0.37 0.35 0.34 0.35 0.36 0.36 0.34 0.30 0.28 0.27 0.28 0.29 0.30 0.33 0.38 0.41"}, "peaks_in_eV_(and_Mb)": {"r²SCAN, whole hole": "534.9 (0.87), 537.4 (0.78), 542.7 (0.37)", "r²SCAN, half a hole": "533.6 (0.91), 535.1 (0.96), 537.5 (0.94), 542.7 (0.46)", "LAK, whole hole": "534.1 (0.87), 537.4 (0.75)"}, "edge_eV": {"r²SCAN, whole hole": 531.39, "r²SCAN, half a hole": 531.32, "LAK, whole hole": 531.37}, "mean_energy_eV": {"r²SCAN, whole hole": 538.06, "r²SCAN, half a hole": 538.18, "LAK, whole hole": 538.01}}, "absorption_with_the_defect": {"cross-section_in_Mb_at_every_0.5_eV_from_528_eV": {"r²SCAN, whole hole": "0.00 0.00 0.00 0.00 0.02 0.09 0.25 0.53 0.70 0.65 0.61 0.59 0.64 0.82 0.98 0.96 0.81 0.70 0.75 0.82 0.73 0.57 0.44 0.40 0.39 0.37 0.35 0.32 0.31 0.30 0.31 0.32 0.30 0.27 0.28 0.30 0.31 0.30 0.30 0.34 0.37", "r²SCAN, half a hole": "0.00 0.00 0.00 0.01 0.06 0.16 0.34 0.54 0.63 0.71 0.71 0.66 0.70 0.87 1.03 1.03 0.92 0.93 1.02 1.01 0.93 0.75 0.61 0.55 0.53 0.48 0.43 0.40 0.37 0.36 0.39 0.37 0.33 0.31 0.33 0.34 0.33 0.32 0.34 0.36 0.37", "LAK, whole hole": "0.00 0.00 0.00 0.00 0.02 0.10 0.28 0.56 0.69 0.61 0.59 0.61 0.70 0.87 0.97 0.90 0.75 0.67 0.72 0.78 0.69 0.53 0.41 0.37 0.37 0.36 0.33 0.32 0.31 0.30 0.30 0.31 0.30 0.27 0.27 0.30 0.30 0.29 0.30 0.34 0.37"}, "peaks_in_eV_(and_Mb)": {"r²SCAN, whole hole": "532.0 (0.70), 535.2 (0.99), 537.5 (0.82)", "r²SCAN, half a hole": "532.7 (0.73), 535.2 (1.06), 537.2 (1.03)", "LAK, whole hole": "531.9 (0.69), 535.0 (0.97), 537.4 (0.78)"}, "edge_eV": {"r²SCAN, whole hole": 531.0, "r²SCAN, half a hole": 530.78, "LAK, whole hole": 530.94}, "mean_energy_eV": {"r²SCAN, whole hole": 537.87, "r²SCAN, half a hole": 537.92, "LAK, whole hole": 537.81}}, "change_from_the_perfect_film_eV": {"edge": {"r²SCAN, whole hole": -0.4, "r²SCAN, half a hole": -0.54, "LAK, whole hole": -0.43}, "mean energy": {"r²SCAN, whole hole": -0.2, "r²SCAN, half a hole": -0.26, "LAK, whole hole": -0.2}}, "run_times": ["r²SCAN ground state, with core levels and field gradients, in VASP, 2 runs (170 to 171 atoms): 487 to 960 s each on 16 vCPUs (AMD EPYC, Intel Xeon).", "r²SCAN single point with a core hole, and its absorption at that density, in VASP, 2 runs (170 to 171 atoms): 2,004 to 2,120 s each on 16 vCPUs (AMD EPYC).", "r²SCAN single point with half a core hole, and its absorption at that density, in VASP, 2 runs (170 to 171 atoms): 1,768 to 2,855 s each on 16 vCPUs (AMD EPYC, Intel Xeon).", "LAK single point with a core hole, and its absorption at that density, in VASP, 2 runs (170 to 171 atoms): 1,502 to 3,253 s each on 16 vCPUs (AMD EPYC, Intel Xeon).", "LAK ground state, with core levels and field gradients, in VASP, 2 runs (170 to 171 atoms): 643 to 765 s each on 16 vCPUs (AMD EPYC)."]}